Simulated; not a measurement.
{"formula": "Ba4SrIn5", "space_group": "P4/mmm", "property": "magnetic ground state among collinear orders", "method": {"name": "r²SCAN", "program": "dft", "known_error": "On metals with no moment on V to Ni or in an f shell in our tests, it told rightly whether a magnet has a net moment or is an antiferromagnet in 4 of 7, gave moments to 7 of 18 that have no magnetic order, and made weak magnets' moments several times too large. Its competing phases and elements may have used any of our builds. Put on one zero, their energies agreed within 0.13 meV per atom in nine of ten, but about one magnetic run in fifty ended in another state."}, "notes": ["The moments are spins alone, and a site's is that within a sphere whose radius is about 0.4 of its atom's shortest bond.", "A label such as In1 counts that element's sites, in the structure's order."], "caution": "Some of these results are doubtful; see the notes after them.", "values": {"magnetic_order": "antiferromagnetic", "kind_of_order_is_decided_in_this_method": true, "net_moment_μB_per_formula_unit": 0.0, "site_moments_μB": {"In1": [0.41, -0.41], "In2": [0.31, -0.31], "In3": [0.43, -0.43]}, "list_of_orders": [{"order": "the ground state's order (spins opposed in all of the In2–In2 pairs at 3.64 Å and all of the In1–In1 pairs at 4.22 Å)", "energy_meV_per_magnetic_atom": -20}, {"order": "spins opposed in all of the In1–In1 pairs at 4.22 Å (0.3 μB on only 3/5 of the In)", "energy_meV_per_magnetic_atom": -7.0}, {"order": "spins opposed in all of the In2–In2 pairs at 3.64 Å (0.2 μB on only 4/5 of the In)", "energy_meV_per_magnetic_atom": -4.8}, {"order": "no moments", "energy_meV_per_magnetic_atom": 0}]}, "structure": {"cell": {"a": 4.234, "c": 21.3}, "sites": [["Ba", "2g", 0, 0, 0.1936], ["Ba", "2g", 0, 0, 0.3986], ["Sr", "1a", 0, 0, 0], ["In", "1d", 0.5, 0.5, 0.5], ["In", "2h", 0.5, 0.5, 0.0867], ["In", "2h", 0.5, 0.5, 0.2976]], "relaxed_in": "r²SCAN", "starting_structure": "a calculated one from the Alexandria database"}, "ground_state": {"method": "r²SCAN", "program": "dft", "energy_above_hull_meV_per_atom": 43}, "notes_on_the_results": {"notes": ["By their coarse meshes of k-points, the list's energies can be several meV off.", "Spins are opposed in all of the In2–In2 pairs at 3.70 Å and in all of the In1–In1 pairs at 4.23 Å. Only some starts reach its moments, and DFT often gives such a metal moments that the real one lacks, so this one's may not be real.", "This is the lowest state found from 14 collinear starts. The list's distances and energies, per In, are from rougher runs with fewer k-points, on the structure relaxed from parallel spins. With the two compared states relaxed and with the full k-points, this state lies 17.8 meV per In below the state without moments."]}}